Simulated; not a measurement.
{"formula": "CdSnAsP", "space_group": "I2_12_12_1", "property": "Seebeck coefficient against doping and temperature", "of": {"carriers": "holes"}, "method": {"name": "Boltzmann equation at a constant relaxation time, on r²SCAN's bands with spin–orbit coupling and without rVV10", "program": "The DFT code and BoltzTraP2 26.3.1", "known_error": "In our tests on 18 doped crystals with gaps under 1 eV in r²SCAN, it missed 76 measured coefficients by 24 μV/K in the median, and nine in ten by under 100."}, "notes": ["BoltzTraP2 interpolated the bands from 251 k-points that symmetry leaves distinct, and misses further points near the edges by about 2 meV.", "The undoped values hang on the gap, and the coefficient above all on the assumption that electrons and holes have the same relaxation time. At 300 K they hold only for a perfect crystal, since a real one's defects can outnumber so few carriers.", "Each mass is that of one parabolic band with as many holes and the same conductivity or Seebeck coefficient. Those are of the holes alone, and count the undoped crystal's own among them.", "The values without an axis are for grains of all orientations side by side.", "While one sign of carrier conducts, the coefficient depends on how the relaxation time changes with energy, and not on its length. The second set of values has scattering in proportion to the density of states, which in doped crystals missed measurements by more, nearly always falling short, and sometimes had the wrong sign.", "Doping only moves the Fermi level in the static crystal's bands, which is crude at 10²¹ per cm³. Phonon drag and polarons are left out, and whether the crystal can be so doped or so heated isn't calculated."], "caution": "Some of these results are doubtful; see the notes after them.", "values": {"net_doping_per_cm3": [1e+18, 1e+19, 1e+20, 1e+21], "seebeck_coefficient_microvolt_per_K": {"300 K": [428, 251, 118, 46], "600 K": [437, 380, 208, 86], "900 K": [-66, 388, 271, 119]}, "seebeck_coefficient_with_scattering_by_density_of_states_microvolt_per_K": {"300 K": [280, 121, 51, 21], "600 K": [-358, 178, 108, 39], "900 K": [-215, -262, 114, 55]}, "seebeck_coefficient_by_axis_microvolt_per_K": {"a": {"300 K": [444, 259, 113, 46], "600 K": [438, 379, 204, 87], "900 K": [-66, 386, 268, 120]}, "b": {"300 K": [448, 262, 120, 48], "600 K": [443, 390, 215, 90], "900 K": [-62, 398, 278, 122]}, "c": {"300 K": [401, 234, 120, 44], "600 K": [430, 374, 206, 83], "900 K": [-69, 382, 266, 116]}}, "conductivity_over_relaxation_time_1e18_per_ohm_m_s": {"300 K": [0.068, 0.63, 5.5, 47], "600 K": [0.065, 0.55, 5.2, 45], "900 K": [0.32, 0.55, 4.9, 43]}, "conductivity_over_relaxation_time_by_axis_1e18_per_ohm_m_s": {"a": {"300 K": [0.066, 0.64, 5.8, 46], "600 K": [0.066, 0.56, 5.3, 45], "900 K": [0.32, 0.56, 4.9, 43]}, "b": {"300 K": [0.055, 0.54, 5.0, 47], "600 K": [0.058, 0.5, 4.8, 46], "900 K": [0.3, 0.52, 4.7, 44]}, "c": {"300 K": [0.082, 0.71, 5.8, 47], "600 K": [0.07, 0.59, 5.5, 46], "900 K": [0.34, 0.58, 5.1, 44]}}, "undoped_seebeck_coefficient_microvolt_per_K": {"300 K": -508, "600 K": -248, "900 K": -156}, "undoped_seebeck_coefficient_with_scattering_by_density_of_states_microvolt_per_K": {"300 K": -624, "600 K": -290, "900 K": -182}, "undoped_seebeck_coefficient_by_axis_microvolt_per_K": {"a": {"300 K": -512, "600 K": -247, "900 K": -156}, "b": {"300 K": -526, "600 K": -250, "900 K": -155}, "c": {"300 K": -490, "600 K": -247, "900 K": -156}}, "undoped_conductivity_over_relaxation_time_1e18_per_ohm_m_s": {"300 K": 0.00052, "600 K": 0.067, "900 K": 0.41}, "undoped_conductivity_over_relaxation_time_by_axis_1e18_per_ohm_m_s": {"a": {"300 K": 0.00052, "600 K": 0.067, "900 K": 0.42}, "b": {"300 K": 0.00046, "600 K": 0.061, "900 K": 0.38}, "c": {"300 K": 0.00058, "600 K": 0.072, "900 K": 0.44}}, "undoped_carriers_of_each_sign_per_cm3": {"300 K": 790000000000000.0, "600 K": 1.3e+17, "900 K": 1e+18}, "fermi_level_below_the_valence_band_top_eV": {"300 K": [-0.05, 0.02, 0.11, 0.33], "600 K": [-0.18, -0.06, 0.08, 0.32], "900 K": [-0.31, -0.17, 0.02, 0.29]}, "conductivity_mass_in_electron_masses": {"300 K": [0.42, 0.45, 0.51, 0.61], "600 K": [0.51, 0.51, 0.54, 0.62], "900 K": [0.56, 0.56, 0.58, 0.65]}, "seebeck_mass_in_electron_masses": {"300 K": [0.6, 0.68, 0.95, 1.5], "600 K": [0.95, 0.97, 1.1, 1.5], "900 K": [1.2, 1.2, 1.3, 1.5]}, "highest_power_factor_over_relaxation_time_1e10_W_per_m_K2_s": {"300 K": 10, "600 K": 34, "900 K": 62}, "doping_at_that_power_factor_per_cm3": {"300 K": 7e+20, "600 K": 8e+20, "900 K": 9e+20}, "seebeck_coefficient_at_that_power_factor_microvolt_per_K": {"300 K": 55, "600 K": 97, "900 K": 126}, "with_a_coefficient_of_at_least_100_microvolt_per_K": {"highest_power_factor_over_relaxation_time_1e10_W_per_m_K2_s": {"300 K": 8.0, "600 K": 34}, "doping_at_that_power_factor_per_cm3": {"300 K": 1e+20, "600 K": 7e+20}, "seebeck_coefficient_at_that_power_factor_microvolt_per_K": {"300 K": 101, "600 K": 100}}, "gap_of_these_bands_eV": 0.38}, "structure": {"cell": {"a": 5.967, "b": 6.04, "c": 11.78}, "sites": [["Cd", "4c", 0, 0.25, 0.1157], ["Sn", "4c", 0, 0.25, 0.6237], ["As", "4a", 0.2479, 0, 0.25], ["P", "4b", 0.25, 0.5122, 0]], "relaxed_in": "r²SCAN+rVV10", "starting_structure": "a calculated one, made by putting other elements into a structure from the Materials Project or the Crystallography Open Database and relaxing it with the learned potential PET-OMat"}, "ground_state": {"method": "r²SCAN+rVV10", "program": "dft", "energy_above_hull_meV_per_atom": 4, "magnetic_order": "none"}, "notes_on_the_results": {"notes": ["The undoped crystal's own electrons and holes change the coefficient by 10 μV/K or more up to 10¹⁸ per cm³ at 600 K and up to 10¹⁹ at 900 K, and the second set's often at heavier doping and lower temperature too. Those values, of which some even have their sign reversed, hang on the gap, and on giving electrons and holes the same relaxation time. r²SCAN usually makes a gap too narrow. HSE06 gives these bands a gap of 0.75 eV.", "The bands have a gap of 0.38 eV, against a gap of 0.42 eV without spin–orbit coupling.", "Within 0.3 eV of their top, the valence bands have maxima at Γ (one valley), at Γ (one valley, 0.06 eV lower) and at Γ (one valley, 0.25 eV lower).", "The highest power factor is sought among the dopings of 10¹⁷ to 10²¹ per cm³ that give the coefficient the carriers' own sign, and leave the Fermi level within 0.5 eV of the gap. At 300 and 600 K its coefficient is under 100 μV/K in size, so the carriers' own conduction of heat would leave a poor thermoelectric.", "The remaining notes are on the crystal's structure and ground state.", "In r²SCAN+rVV10, a gap as narrow as this crystal's is often half the real one, or less."]}, "run_times": {"this_property": ["r²SCAN single point, 2 runs (8 atoms): 11 s (48 k-points) and 15 s (200 k-points) on 4 vCPUs (AMD EPYC).", "r²SCAN single point with band energies (8 atoms, 135 k-points, bands at 115 k-points): 12 s on 16 vCPUs (AMD EPYC).", "r²SCAN single point with band energies (8 atoms, 135 k-points, bands at 4 k-points): 16 s on 4 vCPUs (AMD EPYC).", "r²SCAN+SOC single point with band energies, 4 runs (8 atoms, 96 k-points): from 17 s (bands at 21 k-points) to 43 s (bands at 109 k-points) on 16 vCPUs (AMD EPYC), summing to 2.0 min.", "BoltzTraP2, band interpolation and Boltzmann transport (8 atoms, 10 bands, 251 irreducible k-points): 10 s on 4 vCPUs (AMD EPYC).", "BoltzTraP2, band interpolation and search for valleys (8 atoms, 10 bands, 251 irreducible k-points): 10 s on 4 vCPUs (AMD EPYC).", "Together these used 39 vCPU-minutes."]}}